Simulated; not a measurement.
{"formula": "SrGe2", "space_group": "P-3m1", "property": "relaxed structure and ground state", "method": {"name": "r²SCAN", "program": "ABINIT 10.8.3", "in_general": "The crystal is relaxed with density functional theory in ABINIT, a plane-wave PAW code, using r²SCAN, a meta-GGA functional, with spin. DFT starts from a learned potential's guess (PET-MAD or PET-OMat) where that lies near the starting structure, and from the starting structure too where the guess goes far. A few collinear magnetic orders are tried wherever a moment survives, and the relaxation keeps the starting symmetry unless such an order lowers it. All this is at 0 K, for perfectly ordered crystals, without zero-point energy, spin–orbit coupling, a Hubbard U or long-range dispersion forces. ABINIT's PAW files are the JTH set, which was made with PBE."}, "structure": {"cell": {"a": 4.127, "c": 5.167}, "sites": [["Sr", "1a", 0, 0, 0], ["Ge", "2d", "1/3", "2/3", 0.404]], "relaxed_in": "r²SCAN", "starting_structure": "a measured one from the Crystallography Open Database", "before_relaxation": {"space_group": "P-3m1", "cell": {"a": 4.104, "c": 5.165}, "sites": [["Sr", "1a", 0, 0, 0], ["Ge", "2d", "1/3", "2/3", 0.406]]}}, "values": {"volume_Å3_per_atom": 25.4, "density_g_per_cm3": 5.08, "formation_energy_eV_per_atom": -0.58, "band_gap_eV": 0.0, "magnetic_order": "none"}, "measured": ["Measured at an unlisted temperature: a = 4.104 Å and c = 5.165 Å (Zeitschrift für Naturforschung B 34, 524, 1979; COD 7221212). That crystal was made under high pressure. The relaxed volume is 1.2% larger. In the measured cell, the relaxed fractional coordinates put every atom within 0.01 Å of its measured place."], "notes_on_the_results": {"notes": ["Relaxed SrGe₂: space group P-3m1, 3 atoms in the primitive cell, 25.40 Å³ per atom, 5.08 g/cm³", "Neighbours: Sr has 6 Ge at 3.17 Å [octahedron, angles 81 to 99°]. Ge has 3 Ge at 2.58 Å and 3 Sr at 3.17 Å.", "Formation energy: −0.580 eV per atom, from fcc Sr (space group Fm-3m, ferromagnetic in r²SCAN, unlike the real metal; the moments lower it by about 8 meV per atom) and Ge (space group Fd-3m).", "Magnetism: no moments survive from a start with parallel spins.", "Band gap (r²SCAN): none, as the valence and conduction bands overlap, by at least 0.33 eV. The density of states at the Fermi level, averaged over about 0.1 eV, is 0.09 per eV per atom."]}, "run_times": {"this_calculation": ["ABINIT, r²SCAN single point, 2 runs (3 atoms): 41 s (288 k-points) and 46 s (72 k-points, spin-polarised, light settings) on 16 vCPUs (Intel Xeon).", "The learned potential PET-OMat, finite-difference Hessian to precondition DFT's relaxation, 2 runs (3 atoms): 8 to 9 s each on 4 vCPUs (Intel Xeon).", "ABINIT, r²SCAN relaxation, 2 runs (3 atoms): 2.5 min (144 k-points, 3 steps) and 7.7 min (1,764 k-points, 4 steps) on 16 vCPUs.", "ABINIT, r²SCAN single point with band energies (3 atoms, 800 k-points, bands at 890 k-points): 3.0 min on 16 vCPUs (Intel Xeon).", "Together these used 4.0 vCPU-hours."]}}